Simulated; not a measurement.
{"formula": "AgScSnS3", "space_group": "Cmcm", "property": "band gap", "method": {"name": "HSE06, without phonons or spin–orbit coupling, but for the values that name the coupling", "program": "dft", "known_error": "In our tests on 80 compounds of Cu or Ag, HSE06 missed the measured gap by 0.35 eV on average, and was usually too narrow."}, "notes": ["HSE06's band edges were sought on its k-mesh, at points where the ground state's bands lie at or near their edges, and where its own levels pointed to a narrower gap. So a place that symmetry doesn't fix is usually taken from those bands, and is only rough.", "The change that spin–orbit coupling makes to the gap is from HSE06 made self-consistent with it.", "Coordinates of k are in the reciprocal axes of the conventional cell."], "structure": {"cell": {"a": 3.763, "b": 14.116, "c": 10.175}, "sites": [["Ag", "4c", 0, 0.3369, 0.25], ["Sc", "4a", 0, 0, 0], ["Sn", "4c", 0, 0.6721, 0.25], ["S", "4c", 0, 0.0434, 0.25], ["S", "8f", 0, 0.3758, 0.0192]], "relaxed_in": "r²SCAN", "starting_structure": "a calculated one from the Open Quantum Materials Database"}, "values": {"band_gap_eV": 1.62, "gap_type": "indirect", "valence_top_at": "Γ", "conduction_bottom_at": "zone-boundary point k = (0.5, 0.5, 0.5)", "least_direct_gap_eV": 2.06, "least_direct_gap_at": "near k = (0.37, 1, 0.38)", "band_gap_with_spin_orbit_eV": 1.61, "least_direct_gap_with_spin_orbit_eV": 2.01}, "ground_state": {"method": "r²SCAN", "program": "dft", "energy_above_hull_meV_per_atom": 39, "band_gap_eV": 1.17, "band_gap_with_spin_orbit_eV": 1.16, "magnetic_order": "none"}, "run_times": {"this_property": ["HSE06 single point with band energies, 2 runs (12 atoms): 15 s (20 k-points, bands at 2 k-points) and 28 s (81 k-points, bands at 8 k-points) on 16 vCPUs (AMD EPYC).", "HSE06+SOC single point with band energies (12 atoms, 20 k-points, bands at 2 k-points): 85 s on 16 vCPUs (AMD EPYC).", "Together these used 34 vCPU-minutes."]}}